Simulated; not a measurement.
{"material": "Au(001) on GaN(11−20) (wurtzite structure)", "family": "metal films on covalent crystals", "design": {"metal": "Au(001)", "substrate": "GaN(11-20)"}, "interface": "Au(001) on GaN(11−20) (wurtzite structure)", "metal_structure": "fcc", "model": "A clean film on a clean face, at 0 K. It is strained to a common cell with at least six of its atoms to a layer, and never to a smaller one or a multiple of that, even where the two lattices match, so it usually meets the face at many different sites. The work of adhesion is the work to part them, or twice the metal's surface energy if that is less. The contact angle follows from it by the Young–Dupré equation.", "method": "r²SCAN+rVV10 with PAW at 450 eV, in the DFT code. The learned potential PET-MAD searched for the face's reconstruction and the film's placing, and DFT relaxed the lowest that it found, with the ceramic's lower half held and the film's outer layers rigid. There is no dipole correction. Each material's crystal and surface energy, and an insulator's band edges, were calculated once beforehand, and aren't among this design's timed runs.", "check_against_measurements": {"summary": "This method failed its check. The work of adhesion was compared with published wetting, mostly read at second hand. Nearly all is of liquid drops, whose works were divided by 0.78, the median ratio of the liquids' measured tensions to the calculated surface energies. On 27 pairs, changes were 0.65 J/m² off, where 0.45 was allowed and predicting none gives 0.61, and the values were 0.7 J/m² too high on average, perhaps because the measured faces were oxidised. Changes of metal on one crystal were 0.44 off, against 0.70, and changes of crystal 0.92, against 0.36. The angle was not scored, and the height and the barrier are unchecked. Only six of the listed crystals were compared, and no film of Sb, Bi or a compound.", "properties": {}}, "caution": "Some of these results are doubtful; see the notes after them.", "work_of_adhesion_J_per_m2": 1.46, "work_to_part_J_per_m2": 1.46, "work_to_part_before_sides_relax_J_per_m2": 2.21, "work_to_part_by_PET_MAD_J_per_m2": 0.91, "given_back_as_sides_relax_J_per_m2": {"film": 0.38, "ceramic": 0.37}, "contact_angle_degrees": 87, "metal_surface_energy_J_per_m2": 1.39, "ceramic_surface_energy_mean_of_both_faces_J_per_m2": 2.18, "first_layer_above_highest_ceramic_atom_angstrom": 1.96, "first_layer_to_nearest_ceramic_atom": {"Au–Ga": {"least_angstrom": 2.49, "mean_angstrom": 2.72, "film_atoms": 13, "film_atoms_near_the_least": 10, "near_means_within_angstrom": 0.35}, "Au–N": {"least_angstrom": 2.14, "mean_angstrom": 2.63, "film_atoms": 13, "film_atoms_near_the_least": 7, "near_means_within_angstrom": 0.35}}, "in_the_top_angstrom_of_a_cell_of_the_bare_face": "2 N and 2 Ga", "area_angstrom2": 113.8, "film_principal_strains": [0.0525, -0.0104], "angle_as_laid_between_film_shortest_in_plane_bond_and_face_shortest_repeat_degrees": 35.3, "k_mesh": [3, 3, 1], "electron_barrier_with_HSE06_edges_eV": 1.51, "ceramic_HSE06_gap_on_its_mesh_eV": 3.25, "barrier_range_over_the_middle_atoms_eV": 0.13, "barrier_definition": "The bulk's HSE06 conduction edge, lined up on the electrostatic potential at the slab's middle atoms, less the slab's r²SCAN+rVV10 Fermi level. The range is the span of those atoms' line-ups. That span is between single sites of a thin, relaxed slab, and isn't the mean's error. In 173 test designs the innermost atoms alone moved the mean by at most about 0.25 eV.", "bulk_HSE06_and_r2SCAN_edges_seconds_on_16_CPUs": 12, "structure_relaxed_by_PET_MAD": {"cell_angstrom": [[0.0, 10.345, 0.0], [-11.003, 0.0, 0.0], [0.0, 0.0, 27.343]], "elements": ["Ga", "Ga", "Ga", "Ga", "Ga", "Ga", "Ga", "Ga", "N", "N", "N", "N", "N", "N", "N", "N", "Ga", "Ga", "Ga", "Ga", "N", "N", "N", "N", "Ga", "Ga", "Ga", "Ga", "N", "N", "N", "N", "Ga", "Ga", "Ga", "Ga", "Ga", "Ga", "Ga", "Ga", "N", "N", "N", "N", "N", "N", "N", "N", "Ga", "Ga", "Ga", "Ga", "Ga", "Ga", "Ga", "Ga", "N", "N", "N", "N", "N", "N", "N", "N", "Ga", "Ga", "Ga", "Ga", "Ga", "Ga", "Ga", "Ga", "N", "N", "N", "N", "N", "N", "N", "N", "Ga", "Ga", "Ga", "Ga", "N", "N", "N", "N", "Ga", "Ga", "Ga", "Ga", "N", "N", "N", "N", "Au", "Au", "Au", "Au", "Au", "Au", "Au", "Au", "Au", "Au", "Au", "Au", "Au", "Au", "Au", "Au", "Au", "Au", "Au", "Au", "Au", "Au", "Au", "Au", "Au", "Au", "Au", "Au", "Au", "Au", "Au", "Au", "Au", "Au", "Au", "Au", "Au", "Au", "Au", "Au", "Au", "Au", "Au", "Au", "Au", "Au", "Au", "Au", "Au", "Au", "Au", "Au"], "positions_angstrom": [[-3.49, 5.05, 5.707], [-8.991, 5.05, 5.707], [-3.49, 10.222, 5.707], [-8.991, 10.222, 5.707], [-2.012, 2.463, 5.707], [-7.513, 2.463, 5.707], [-2.012, 7.636, 5.707], [-7.513, 7.636, 5.707], [-3.68, 3.239, 5.5], [-9.181, 3.239, 5.5], [-3.68, 8.412, 5.5], [-9.181, 8.412, 5.5], [-1.822, 0.653, 5.5], [-7.324, 0.653, 5.5], [-1.822, 5.825, 5.5], [-7.324, 5.825, 5.5], [-4.595, 2.587, 7.051], [-10.097, 2.587, 7.051], [-4.595, 7.76, 7.051], [-10.097, 7.76, 7.051], [-4.59, 0.642, 7.08], [-10.091, 0.642, 7.08], [-4.59, 5.815, 7.08], [-10.091, 5.815, 7.08], [-0.906, 5.174, 7.051], [-6.408, 5.174, 7.051], [-0.906, 0.001, 7.051], [-6.408, 0.001, 7.051], [-0.912, 3.228, 7.08], [-6.413, 3.228, 7.08], [-0.912, 8.401, 7.08], [-6.413, 8.401, 7.08], [-3.668, 5.164, 8.689], [-9.169, 5.164, 8.689], [-3.668, 10.337, 8.689], [-9.169, 10.337, 8.689], [-1.834, 2.578, 8.689], [-7.335, 2.578, 8.689], [-1.834, 7.751, 8.689], [-7.335, 7.751, 8.689], [-3.668, 3.215, 8.689], [-9.169, 3.215, 8.689], [-3.668, 8.388, 8.689], [-9.169, 8.388, 8.689], [-1.834, 0.629, 8.689], [-7.335, 0.629, 8.689], [-1.834, 5.802, 8.689], [-7.335, 5.802, 8.689], [-0.936, 5.171, 10.3], [-6.403, 5.173, 10.273], [-0.918, 10.33, 10.274], [-6.407, 10.341, 10.262], [-4.572, 2.596, 10.292], [-10.103, 2.583, 10.266], [-4.568, 7.74, 10.278], [-10.106, 7.749, 10.258], [-0.935, 3.219, 10.286], [-6.409, 3.224, 10.259], [-0.938, 8.377, 10.293], [-6.402, 8.392, 10.263], [-4.577, 0.64, 10.276], [-10.09, 0.632, 10.274], [-4.56, 5.793, 10.298], [-10.101, 5.802, 10.266], [-3.665, 5.185, 11.96], [-9.176, 5.175, 11.858], [-3.646, -0.008, 11.859], [-9.165, -0.007, 11.868], [-1.842, 2.576, 11.894], [-7.343, 2.598, 11.837], [-1.827, 7.743, 11.93], [-7.35, 7.752, 11.834], [-3.672, 3.227, 11.925], [-9.168, 3.235, 11.851], [-3.66, 8.398, 11.893], [-9.163, 8.402, 11.828], [-1.83, 0.632, 11.87], [-7.349, 0.657, 11.853], [-1.813, 5.79, 11.959], [-7.355, 5.813, 11.859], [-4.618, 2.559, 13.492], [-10.065, 2.553, 13.418], [-4.713, 7.786, 13.398], [-10.057, 7.739, 13.402], [-4.582, 0.626, 13.43], [-10.067, 0.643, 13.441], [-4.673, 5.902, 13.433], [-10.082, 5.831, 13.442], [-0.868, 5.09, 13.533], [-6.405, 5.15, 13.425], [-0.878, 10.368, 13.449], [-6.387, 10.342, 13.366], [-0.887, 3.143, 13.478], [-6.43, 3.229, 13.402], [-0.814, 8.458, 13.423], [-6.51, 8.454, 13.418], [-8.605, 15.889, 15.069], [-9.15, 10.716, 15.43], [-12.479, 7.969, 15.422], [-10.463, 13.953, 15.976], [-12.639, 12.078, 15.264], [-14.534, 9.861, 15.121], [-15.209, 7.012, 15.79], [-12.923, 15.596, 15.835], [-14.924, 13.581, 15.807], [-17.065, 11.018, 15.882], [-8.01, 8.232, 15.041], [-17.171, 15.317, 16.143], [-7.885, 13.142, 15.07], [-7.37, 7.023, 17.52], [-7.818, 10.297, 17.767], [-9.9, 8.389, 17.035], [-8.409, 14.546, 17.782], [-10.127, 11.995, 17.814], [-12.143, 10.08, 17.27], [-13.408, 7.479, 17.866], [-10.87, 16.217, 17.739], [-12.635, 13.615, 17.797], [-14.557, 11.353, 17.652], [-16.139, 8.895, 17.642], [-15.082, 15.406, 17.902], [-16.972, 12.972, 17.822], [-8.845, 16.525, 19.793], [-9.691, 10.158, 19.793], [-11.384, 7.771, 19.793], [-10.538, 14.138, 19.793], [-12.23, 11.75, 19.793], [-13.923, 9.363, 19.793], [-15.616, 6.975, 19.793], [-13.077, 15.729, 19.793], [-14.77, 13.342, 19.793], [-16.462, 10.954, 19.793], [-7.152, 8.567, 19.793], [-17.309, 14.933, 19.793], [-7.998, 12.546, 19.793], [-6.729, 6.577, 21.843], [-7.575, 10.556, 21.843], [-9.268, 8.169, 21.843], [-8.422, 14.535, 21.843], [-10.114, 12.148, 21.843], [-11.807, 9.761, 21.843], [-13.5, 7.373, 21.843], [-10.961, 16.127, 21.843], [-12.654, 13.74, 21.843], [-14.346, 11.352, 21.843], [-16.039, 8.965, 21.843], [-15.193, 15.331, 21.843], [-16.885, 12.944, 21.843]]}, "structure_relaxed_by_DFT": {"cell_angstrom": [[0.0, 10.345, 0.0], [-11.003, 0.0, 0.0], [0.0, 0.0, 27.343]], "elements": ["Ga", "Ga", "Ga", "Ga", "Ga", "Ga", "Ga", "Ga", "N", "N", "N", "N", "N", "N", "N", "N", "Ga", "Ga", "Ga", "Ga", "N", "N", "N", "N", "Ga", "Ga", "Ga", "Ga", "N", "N", "N", "N", "Ga", "Ga", "Ga", "Ga", "Ga", "Ga", "Ga", "Ga", "N", "N", "N", "N", "N", "N", "N", "N", "Ga", "Ga", "Ga", "Ga", "Ga", "Ga", "Ga", "Ga", "N", "N", "N", "N", "N", "N", "N", "N", "Ga", "Ga", "Ga", "Ga", "Ga", "Ga", "Ga", "Ga", "N", "N", "N", "N", "N", "N", "N", "N", "Ga", "Ga", "Ga", "Ga", "N", "N", "N", "N", "Ga", "Ga", "Ga", "Ga", "N", "N", "N", "N", "Au", "Au", "Au", "Au", "Au", "Au", "Au", "Au", "Au", "Au", "Au", "Au", "Au", "Au", "Au", "Au", "Au", "Au", "Au", "Au", "Au", "Au", "Au", "Au", "Au", "Au", "Au", "Au", "Au", "Au", "Au", "Au", "Au", "Au", "Au", "Au", "Au", "Au", "Au", "Au", "Au", "Au", "Au", "Au", "Au", "Au", "Au", "Au", "Au", "Au", "Au", "Au"], "positions_angstrom": [[-3.49, 5.05, 5.707], [-8.991, 5.05, 5.707], [-3.49, 10.222, 5.707], [-8.991, 10.222, 5.707], [-2.012, 2.463, 5.707], [-7.513, 2.463, 5.707], [-2.012, 7.636, 5.707], [-7.513, 7.636, 5.707], [-3.68, 3.239, 5.5], [-9.181, 3.239, 5.5], [-3.68, 8.412, 5.5], [-9.181, 8.412, 5.5], [-1.822, 0.653, 5.5], [-7.324, 0.653, 5.5], [-1.822, 5.825, 5.5], [-7.324, 5.825, 5.5], [-4.595, 2.587, 7.051], [-10.097, 2.587, 7.051], [-4.595, 7.76, 7.051], [-10.097, 7.76, 7.051], [-4.59, 0.642, 7.08], [-10.091, 0.642, 7.08], [-4.59, 5.815, 7.08], [-10.091, 5.815, 7.08], [-0.906, 5.174, 7.051], [-6.408, 5.174, 7.051], [-0.906, 0.001, 7.051], [-6.408, 0.001, 7.051], [-0.912, 3.228, 7.08], [-6.413, 3.228, 7.08], [-0.912, 8.401, 7.08], [-6.413, 8.401, 7.08], [-3.668, 5.164, 8.689], [-9.169, 5.164, 8.689], [-3.668, 10.337, 8.689], [-9.169, 10.337, 8.689], [-1.834, 2.578, 8.689], [-7.335, 2.578, 8.689], [-1.834, 7.751, 8.689], [-7.335, 7.751, 8.689], [-3.668, 3.215, 8.689], [-9.169, 3.215, 8.689], [-3.668, 8.388, 8.689], [-9.169, 8.388, 8.689], [-1.834, 0.629, 8.689], [-7.335, 0.629, 8.689], [-1.834, 5.802, 8.689], [-7.335, 5.802, 8.689], [-0.938, 5.17, 10.297], [-6.405, 5.171, 10.272], [-0.918, 10.328, 10.269], [-6.409, 10.338, 10.26], [-4.575, 2.593, 10.288], [-10.104, 2.582, 10.265], [-4.566, 7.737, 10.277], [-10.105, 7.747, 10.255], [-0.933, 3.221, 10.275], [-6.408, 3.225, 10.25], [-0.933, 8.378, 10.283], [-6.397, 8.391, 10.25], [-4.582, 0.64, 10.264], [-10.093, 0.633, 10.261], [-4.565, 5.792, 10.284], [-10.106, 5.803, 10.257], [-3.67, 5.178, 11.945], [-9.183, 5.174, 11.851], [-3.646, -0.013, 11.843], [-9.168, -0.01, 11.853], [-1.846, 2.576, 11.88], [-7.347, 2.595, 11.828], [-1.823, 7.739, 11.918], [-7.342, 7.744, 11.821], [-3.673, 3.224, 11.909], [-9.169, 3.238, 11.841], [-3.653, 8.396, 11.881], [-9.154, 8.401, 11.814], [-1.835, 0.635, 11.852], [-7.355, 0.658, 11.839], [-1.823, 5.791, 11.941], [-7.362, 5.808, 11.851], [-4.623, 2.55, 13.477], [-10.065, 2.567, 13.415], [-4.695, 7.783, 13.4], [-10.042, 7.744, 13.399], [-4.587, 0.628, 13.385], [-10.088, 0.663, 13.386], [-4.688, 5.902, 13.379], [-10.107, 5.841, 13.4], [-0.882, 5.097, 13.523], [-6.403, 5.139, 13.412], [-0.887, 10.373, 13.436], [-6.394, 10.345, 13.356], [-0.887, 3.158, 13.438], [-6.425, 3.229, 13.37], [-0.797, 8.472, 13.381], [-6.482, 8.461, 13.366], [-8.644, 15.942, 15.062], [-9.184, 10.742, 15.358], [-12.473, 7.97, 15.351], [-10.482, 13.986, 15.906], [-12.674, 12.071, 15.197], [-14.566, 9.824, 15.078], [-15.242, 7.055, 15.795], [-12.935, 15.63, 15.802], [-14.946, 13.578, 15.771], [-17.111, 11.05, 15.795], [-8.008, 8.28, 14.961], [-17.175, 15.354, 16.088], [-7.892, 13.185, 15.062], [-7.435, 7.057, 17.389], [-7.844, 10.245, 17.645], [-9.968, 8.39, 16.903], [-8.396, 14.534, 17.699], [-10.115, 12.013, 17.723], [-12.155, 10.124, 17.15], [-13.382, 7.476, 17.783], [-10.851, 16.206, 17.662], [-12.638, 13.62, 17.703], [-14.576, 11.348, 17.562], [-16.174, 8.919, 17.579], [-15.083, 15.398, 17.815], [-16.97, 12.973, 17.732], [-8.836, 16.519, 19.655], [-9.682, 10.153, 19.655], [-11.375, 7.765, 19.655], [-10.529, 14.132, 19.655], [-12.222, 11.744, 19.655], [-13.914, 9.357, 19.655], [-15.607, 6.97, 19.655], [-13.068, 15.723, 19.655], [-14.761, 13.336, 19.655], [-16.453, 10.949, 19.655], [-7.143, 8.561, 19.655], [-17.3, 14.928, 19.655], [-7.99, 12.54, 19.655], [-6.72, 6.572, 21.705], [-7.566, 10.551, 21.705], [-9.259, 8.163, 21.705], [-8.413, 14.53, 21.705], [-10.106, 12.142, 21.705], [-11.798, 9.755, 21.705], [-13.491, 7.368, 21.705], [-10.952, 16.121, 21.705], [-12.645, 13.734, 21.705], [-14.337, 11.346, 21.705], [-16.03, 8.959, 21.705], [-15.184, 15.326, 21.705], [-16.877, 12.938, 21.705]]}, "notes_on_the_results": {"warnings": ["The first layer's atoms have moved sideways against one another by 0.6 Å in rms, so that layer has turned or rearranged under the rest of the film, and the results are for that structure. In PET-MAD this placing takes 0.91 J/m² to part, against a median of 0.91 for all 16."]}, "run_times": ["search of a film's placings with PET-MAD (148 atoms): 162 s on 16 vCPUs (AMD EPYC).", "r²SCAN+rVV10 relaxation of a slab, 6 runs (52 to 148 atoms): 109 to 1,365 s each on 16 vCPUs (AMD EPYC, Intel Xeon).", "r²SCAN+rVV10 levels of a slab (148 atoms): 200 s on 16 vCPUs (Intel Xeon)."]}